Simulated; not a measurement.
{"formula": "NiP2S6", "space_group": "C2", "property": "effective masses", "method": {"name": "r²SCAN+rVV10 without spin–orbit coupling or phonons, as the bare bands' conductivity masses, averaged over each edge's carriers at 300 K", "program": "The DFT code and BoltzTraP2 26.3.1", "known_error": "We have no test on the edges of a gap that may lie between d levels, whose masses depend strongly on the functional."}, "notes": ["The layers lie in the ab plane.", "A carrier's mass is the harmonic mean over directions.", "The distance to the next band is the least at one k-point, among the states within 0.1 eV of the edge.", "Coordinates of k are in the reciprocal axes of the conventional cell."], "caution": "Some of these results are doubtful; see the notes after them.", "structure": {"cell": {"a": 5.728, "b": 9.926, "c": 6.596, "beta": 106.27}, "sites": [["Ni", "2a", 0, 0, 0], ["P", "4c", 0.0551, 0.3331, 0.1691], ["S", "4c", 0.2288, 0.1539, 0.2425], ["S", "4c", 0.2325, 0.8471, 0.24], ["S", "4c", 0.23, 0.9988, 0.7608]], "relaxed_in": "r²SCAN+rVV10", "starting_structure": "a calculated one from the Alexandria database"}, "values": {"electron_mass_mₑ": 1.1, "electron_masses_by_direction_mₑ": {"at 5° from a": 0.74, "along b": 1.4, "at 5° from the normal to the ab plane": 1.6}, "electron_mass_within_layers_mₑ": 0.98, "electron_density_of_states_mass_mₑ": 2.1, "effective_density_of_conduction_states_at_300_K_per_cm3": 7.7e+19, "conduction_bottom_at": "near k = (0.34, 0.02, −0.25)", "distance_to_the_next_conduction_band_eV": 0.28, "hole_mass_mₑ": 1.6, "hole_masses_by_direction_mₑ": {"along b": 0.92, "at 8° from a": 1.5, "at 8° from the normal to the ab plane": 6.8}, "hole_mass_within_layers_mₑ": 1.2, "hole_density_of_states_mass_mₑ": 3.8, "effective_density_of_valence_states_at_300_K_per_cm3": 1.8e+20, "valence_top_at": "near k = (0.28, 1, 0.23)", "distance_to_the_next_valence_band_eV": 0.14}, "ground_state": {"method": "r²SCAN+rVV10", "program": "dft", "energy_above_hull_meV_per_atom": 104, "magnetic_order": "none"}, "notes_on_the_results": {"notes": ["The gap of these bands, 0.38 eV, is well under HSE06's with spin–orbit coupling, 0.98, but HSE06 can overstate the gaps of such compounds, so either may be the nearer.", "The remaining notes are on the crystal's structure and ground state.", "In r²SCAN+rVV10, a gap as narrow as this crystal's is often half the real one, or less."]}, "run_times": {"this_property": ["r²SCAN+rVV10 single point with band energies, 5 runs (9 atoms, 180 k-points): from 8 s (bands at 88 k-points) to 14 s (bands at 320 k-points) on 16 vCPUs (AMD EPYC), summing to 56 s.", "r²SCAN+rVV10 single point with band energies (9 atoms, 180 k-points, bands at 2 k-points): 14 s on 4 vCPUs (AMD EPYC).", "BoltzTraP2, band interpolation and Boltzmann transport (9 atoms, 4 bands, 578 irreducible k-points): 12 s on 4 vCPUs (AMD EPYC).", "Together these used 17 vCPU-minutes."]}}